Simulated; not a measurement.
{"formula": "VAl", "space_group": "Cmmm", "property": "altermagnetism and spin splitting", "method": {"name": "r²SCAN", "program": "dft", "known_error": "Its classing of a given order agreed with a second analysis for all 137 antiferromagnets in our tests, so it is as sure as the calculated order and structure."}, "notes": ["In the calculated order, spins are opposed in all of the V–V pairs at 2.69 Å and in none at 3.48 Å. The real crystal's pattern can be another.", "The remaining notes are on the crystal's structure and ground state.", "r²SCAN can give a metal moments that are too large, or that the real one lacks, and can choose the wrong order.", "r²SCAN's large moments on V made several metals' volumes over 5% too large in our tests."], "caution": "The crystal's structure or ground state is in some doubt; see the notes after the results.", "structure": {"cell": {"a": 3.479, "b": 4.114, "c": 4.062}, "sites": [["V", "2a", 0, 0, 0], ["Al", "2c", 0.5, 0, 0.5]], "relaxed_in": "r²SCAN", "starting_structure": "a calculated one from the Materials Project"}, "values": {"is_altermagnet": false, "largest_spin_moment_within_a_sphere_μB": 1.55}, "ground_state": {"method": "r²SCAN", "program": "dft", "energy_above_hull_meV_per_atom": 40, "magnetic_order": "antiferromagnetic"}, "notes_on_the_results": {"notes": ["It isn't an altermagnet, since a translation takes one spin's atoms to the other's, which makes the two spins' bands the same at every k-point. None of the orders that were searched is one.", "The remaining notes are on the crystal's structure and ground state.", "The crystal lies 40 meV per atom above another structure of this formula, one from OQMD in space group P2_1/m."]}}